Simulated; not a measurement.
{"formula": "Ru4H3BC12O12", "space_group": "Cm", "property": "Mössbauer parameters", "of": {"nucleus": "99Ru"}, "method": {"name": "r²SCAN+rVV10", "program": "dft", "known_error": "In our tests its isomer shifts missed 11 measured ones by 0.06 mm/s on average, of a range of 1.9."}, "notes": ["The parameters are for atoms at rest. Velocities are for the γ ray of 89.4 keV. The coupling is eQVzz, for the excited level's tabulated quadrupole moment Q of +231 mb (Stone, IAEA, INDC(NDS)-0833, 2021). A site's number counts its element's sites in the structure's order.", "The isomer shift is against Ru metal, from the density at the nucleus by a straight line that is fitted to the measured shifts of 11 sites. Four of those are complex ions, which we calculated in salts of our own choice. We haven't compared this nucleus's calculated couplings with measured ones.", "Where the asymmetry is near 1, the signs and Vzz's axis say little.", "The remaining notes are on the crystal's structure and ground state.", "In a crystal of molecules, the gap in r²SCAN+rVV10 was typically 35 to 45% narrower than by G₀W₀ in our tests."], "values": {"sites": {"Ru1": {"isomer_shift_mm_per_s": -0.05, "quadrupole_coupling_mm_per_s": -0.32, "Vzz_1e21_V_per_m2": -4.13, "asymmetry": 0.89, "Vzz_axis": "at 71° to its shortest bond (to H)"}, "Ru2": {"isomer_shift_mm_per_s": -0.04, "quadrupole_coupling_mm_per_s": 0.34, "Vzz_1e21_V_per_m2": 4.37, "asymmetry": 0.64, "Vzz_axis": "towards a neighbouring C"}, "Ru3": {"isomer_shift_mm_per_s": -0.07, "quadrupole_coupling_mm_per_s": -0.59, "Vzz_1e21_V_per_m2": -7.62, "asymmetry": 0.37, "Vzz_axis": "at 82° to its shortest bond (to H)"}}, "mean_isomer_shift_mm_per_s": -0.06}, "structure": {"cell": {"a": 10.231, "b": 15.39, "c": 6.317, "beta": 112.22}, "sites": [["Ru", "2a", 0, 0, 0], ["Ru", "2a", 0.4412, 0, 0.2861], ["Ru", "4b", 0.2176, 0.0949, 0.3391], ["H", "2a", 0.1226, 0, 0.8659], ["H", "2a", 0.2107, 0, 0.5108], ["H", "2a", 0.3248, 0, 0.9979], ["B", "2a", 0.2211, 0, 0.0829], ["C", "2a", 0.5404, 0, 0.6062], ["C", "2a", 0.8981, 0, 0.1952], ["C", "4b", 0.0509, 0.4062, 0.2439], ["C", "4b", 0.0661, 0.1515, 0.3908], ["C", "4b", 0.2288, 0.178, 0.127], ["C", "4b", 0.3626, 0.145, 0.6], ["C", "4b", 0.388, 0.4085, 0.8159], ["O", "2a", 0.6011, 0, 0.8005], ["O", "2a", 0.8378, 0, 0.3154], ["O", "4b", 0.1174, 0.3493, 0.2254], ["O", "4b", 0.2368, 0.2236, -0.0105], ["O", "4b", 0.3157, 0.3554, 0.7069], ["O", "4b", 0.4471, 0.1781, 0.7528], ["O", "4b", 0.4788, 0.309, 0.4174]], "relaxed_in": "r²SCAN+rVV10", "starting_structure": "a measured one from the Crystallography Open Database"}, "ground_state": {"method": "r²SCAN+rVV10", "program": "dft", "energy_above_hull_meV_per_atom": 326, "magnetic_order": "none"}, "notes_on_the_results": {"notes": ["By Löwdin's projections, Ru1's d orbitals hold 7.10 electrons, and dxy + dx²−y² − (dxz + dyz)/2 − dz² is 0.00, with z along the axis of Vzz; Ru2's d orbitals hold 7.10 electrons, and dxy + dx²−y² − (dxz + dyz)/2 − dz² is +0.09, with z along the axis of Vzz; Ru3's d orbitals hold 7.12 electrons, and dxy + dx²−y² − (dxz + dyz)/2 − dz² is −0.03, with z along the axis of Vzz. These counts move charge from anions to cations, so they compare only between sites with like neighbours, and to about 0.03 electron. A positive imbalance makes Vzz more positive, but uneven p orbitals, which aren't counted, often outweigh it.", "The remaining notes are on the crystal's structure and ground state.", "Its volume ends 6% smaller than in the measured structure from which it began. The calculation leaves out thermal and zero-point expansion."]}, "run_times": {"this_property": ["r²SCAN+rVV10 single point with electric field gradients (32 atoms, 96 k-points): 58 s on 16 vCPUs (Intel Xeon).", "r²SCAN+rVV10 single point (32 atoms, 96 k-points): 71 s on 16 vCPUs (Intel Xeon).", "Together these used 34 vCPU-minutes."]}}